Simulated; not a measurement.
{"formula": "InP", "space_group": "F-43m", "property": "relaxed structure and ground state", "method": {"name": "r²SCAN", "program": "ABINIT 10.8.3", "in_general": "The crystal is relaxed with density functional theory in ABINIT, a plane-wave PAW code, using r²SCAN, a meta-GGA functional, with spin. DFT starts from a learned potential's guess (PET-MAD or PET-OMat) where that lies near the starting structure, and from the starting structure too where the guess goes far. A few collinear magnetic orders are tried wherever a moment survives, and the relaxation keeps the starting symmetry unless such an order lowers it. All this is at 0 K, for perfectly ordered crystals, without zero-point energy, spin–orbit coupling, a Hubbard U or long-range dispersion forces. ABINIT's PAW files are the JTH set, which was made with PBE."}, "structure": {"cell": {"a": 5.906}, "sites": [["In", "4a", 0, 0, 0], ["P", "4c", 0.25, 0.25, 0.25]], "relaxed_in": "r²SCAN", "starting_structure": "a measured one from the Crystallography Open Database", "before_relaxation": {"space_group": "F-43m", "cell": {"a": 5.869}, "sites": [["In", "4a", 0, 0, 0], ["P", "4c", 0.25, 0.25, 0.25]]}}, "values": {"volume_Å3_per_atom": 25.75, "density_g_per_cm3": 4.7, "formation_energy_eV_per_atom": -0.38, "band_gap_eV": 1.0, "least_direct_gap_eV": 1.0, "magnetic_order": "none"}, "measured": ["Measured at an unlisted temperature: a = 5.869 Å (Wyckoff, Crystal Structures, volume 1, 1963; COD 9008852). The relaxed volume is 1.9% larger."], "notes_on_the_results": {"notes": ["Relaxed InP: space group F-43m, 2 atoms in the primitive cell, 25.75 Å³ per atom, 4.70 g/cm³", "Neighbours: In has 4 P at 2.56 Å [InP₄ tetrahedron]. P has 4 In at 2.56 Å.", "Formation energy: −0.380 eV per atom, from fcc In (space group Fm-3m) and black P (space group Cmce; measured enthalpies start from red P or else from white P, which lies higher).", "Magnetism: no moments survive from a start with parallel spins.", "Band gap (r²SCAN): 1.00 eV, direct, at Γ."]}, "run_times": {"this_calculation": ["ABINIT, r²SCAN single point, 2 runs (2 atoms): 26 s (7×7×7 k-mesh) and 34 s (5×5×5 k-mesh, spin-polarised, light settings) on 16 vCPUs (AMD EPYC).", "The learned potential PET-OMat, finite-difference Hessian to precondition DFT's relaxation, 2 runs (2 atoms): 8 to 9 s each on 4 vCPUs (AMD EPYC).", "ABINIT, r²SCAN relaxation, 2 runs (2 atoms, 3 steps): 59 s (6×6×6 k-mesh) and 63 s (5×5×5 k-mesh) on 16 vCPUs (AMD EPYC).", "ABINIT, r²SCAN single point with band energies (2 atoms, 7×7×7 k-mesh, bands at 98 k-points): 39 s on 16 vCPUs (AMD EPYC).", "Together these used 60 vCPU-minutes."]}}